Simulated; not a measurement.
{"formula": "NiGe", "space_group": "Pnma", "property": "lattice thermal conductivity", "of": {"temperature_K": 600}, "method": {"name": "the phonons' Boltzmann equation with three-phonon, four-phonon and isotope scattering but none by electrons, and wave-like tunnelling between branches, on forces from r²SCAN", "program": "The DFT code, phono3py 4.13 and FourPhonon 1.3, with our own scripts for the force constants", "known_error": "In our test on six metals, against the lattice's part in published calculations that have the electrons' scattering, three came within 15% and three were about 2 to 4 times too high, and four carbides and nitrides that we checked for their high values were 4 to 9 times too high."}, "notes": ["The conductivity is a mean over directions, for the perfect lattice as it is at 0 K, whether or not that survives to this temperature.", "The force constants were fitted to the forces in 140 randomly displaced supercells, without the long-range forces of Born charges, which need a gap.", "In r²SCAN the crystal has no gap, or one of under 0.1 eV. Heat that electrons carry, which is most of a good metal's, is left out, and so is their scattering of phonons. In our test, InAs, InSb and black phosphorus, whose calculated gaps are under 0.1 eV, came within 13% of their measured conductivities. Cu, TiC and θ-TaN came within 15% of the lattice's part in published calculations that have that scattering, but W was 4 times as high. Al was about 2 to 3.5 times as high as published even without it.", "The strongest bonds set the cubic forces' share, which says little of a loosely held atom.", "The carriers' medians are weighted by the heat that each mode carries, and that of the free path needn't be the product of the other two. These medians follow whichever modes still carry the heat, so more scattering can raise them.", "Branches are counted from the lowest at each wavevector.", "The phonons' mesh has 1,215 wavevectors, and a listed mode's share of the heat is that of all its equivalent wavevectors together. The modes nearest Γ also stand for the longer waves that the mesh misses, so their shares, and those of the lowest frequencies, depend on the mesh.", "Tunnelling between branches is in the conductivity, and is left out of the shares of the heat and of the medians. Tunnelling isn't calculated again for any figure in grains, with one isotope or without four-phonon scattering.", "The grains' walls are taken to scatter every phonon.", "The heat capacity and the diffusivity too are the vibrations' alone.", "The supercells' electrons are smeared by 0.2 eV, which weakens any anomaly that comes from the Fermi surface.", "Wavevectors q are in the reciprocal axes of the conventional cell."], "values": {"conductivity_W_per_m_K": 3.5, "conductivity_by_axis_W_per_m_K": {"a": 4.1, "b": 3.1, "c": 3.2}, "isotopically_pure_conductivity_W_per_m_K": 3.5, "conductivity_in_100_nm_grains_W_per_m_K": 2.9, "lattice_thermal_diffusivity_mm2_per_s": 1.1, "isochoric_heat_capacity_MJ_per_m3_K": 3.06, "heat_carriers": {"median_free_path_nm": 8.2, "median_speed_km_per_s": 2.7, "median_lifetime_ps": 2.8, "percent_of_heat_capacity_that_carries_half_the_heat": 1.8}, "frequency_below_which_heat_is_carried_cm-1": {"50%": 77, "90%": 175}, "percent_of_heat_by_frequency_cm-1": {"0 to 40": 23, "40 to 60": 14, "60 to 80": 15, "80 to 100": 15, "100 to 120": 9, "120 to 140": 5, "140 to 160": 5, "160 to 180": 6, "180 to 200": 4, "over 200": 5}, "percent_of_heat_by_branch": {"1": 26, "2": 17, "3": 26, "4": 5, "5": 3, "6": 2, "7 to 24": 21}, "modes_that_carry_the_most_heat": [{"branch": 3, "at": "q = (0, 1/15, 0)", "equivalent_wavevectors": 2, "frequency_cm-1": 32, "speed_km_per_s": 4.9, "lifetime_ps": 33, "percent_of_heat": 2.9}, {"branch": 3, "at": "q = (1/9, 0, 0)", "equivalent_wavevectors": 2, "frequency_cm-1": 37, "speed_km_per_s": 5.2, "lifetime_ps": 24, "percent_of_heat": 2.6}, {"branch": 3, "at": "q = (0, 0, 1/9)", "equivalent_wavevectors": 2, "frequency_cm-1": 31, "speed_km_per_s": 4.8, "lifetime_ps": 31, "percent_of_heat": 2.5}, {"branch": 3, "at": "q = (0, 1/15, 1/9)", "equivalent_wavevectors": 4, "frequency_cm-1": 47, "speed_km_per_s": 5.1, "lifetime_ps": 12, "percent_of_heat": 2.0}, {"branch": 3, "at": "q = (1/9, 0, 1/9)", "equivalent_wavevectors": 4, "frequency_cm-1": 54, "speed_km_per_s": 5.5, "lifetime_ps": 7.5, "percent_of_heat": 1.5}, {"branch": 3, "at": "q = (1/9, 1/15, 1/9)", "equivalent_wavevectors": 8, "frequency_cm-1": 67, "speed_km_per_s": 5.5, "lifetime_ps": 4.1, "percent_of_heat": 1.4}, {"branch": 1, "at": "q = (0, 1/15, 1/9)", "equivalent_wavevectors": 4, "frequency_cm-1": 22, "speed_km_per_s": 2.4, "lifetime_ps": 37, "percent_of_heat": 1.3}, {"branch": 1, "at": "q = (1/9, 1/15, 1/9)", "equivalent_wavevectors": 8, "frequency_cm-1": 27, "speed_km_per_s": 2.7, "lifetime_ps": 15, "percent_of_heat": 1.3}], "heat_capacity_weighted_anharmonic_linewidth_percent_of_frequency": 3.0, "cubic_forces_at_classical_thermal_displacements_percent_of_harmonic": 28, "four_phonon_percent_of_heat_carrying_phonons_scattering": 12, "tunnelling_percent_of_conductivity": 8}, "structure": {"cell": {"a": 5.295, "b": 3.464, "c": 5.794}, "sites": [["Ni", "4c", 0.0053, 0.25, 0.1925], ["Ge", "4c", 0.1904, 0.25, 0.5869]], "relaxed_in": "r²SCAN", "starting_structure": "a measured one from the Crystallography Open Database"}, "ground_state": {"method": "r²SCAN", "program": "dft", "energy_above_hull_meV_per_atom": 0, "magnetic_order": "none"}, "notes_on_the_results": {"notes": ["The conductivity would be 15% higher without four-phonon scattering, and 1% lower in the relaxation-time approximation.", "Our own correction for the longest sound waves, which phono3py's mesh samples poorly, gives 9% of the conductivity.", "A separate calculation of its harmonic spectrum, by frozen waves, found no imaginary mode at its own wavevectors."]}, "run_times": {"this_property": ["Drawing of randomly displaced supercells: 1 s on 4 vCPUs (Intel Xeon).", "r²SCAN single point, 144 runs: from 16 s (24 atoms, 48 k-points) to 2.7 min (40 atoms, 56 k-points) on 16 vCPUs, summing to 1.8 h.", "phono3py and FourPhonon, phonon Boltzmann transport with three-phonon scattering and randomly sampled four-phonon processes, after a fit of force constants to given forces (8 atoms, 1,215 three-phonon q-points): 4.1 min on 16 vCPUs (AMD EPYC).", "Together these used 29 vCPU-hours."]}}